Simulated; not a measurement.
{"formula": "CaSb10O10S6", "space_group": "C2/c", "property": "surface energy and band edges", "of": {"face": "(0 0 1)", "termination": "O, with S at 0.11 Å beneath it as cut"}, "method": {"name": "r²SCAN on a slab, with HSE06 for the band edges that are marked so", "program": "dft", "known_error": "In our tests on ten faces, ionisation energies were on average 0.4 eV off in HSE06 and 0.8 in r²SCAN, and up to 1.1 and 1.7 too low (MgO), and seven faces' affinities 0.3 and 0.4 eV off on average, and up to 0.9 and 1.2; the surface energy is untested."}, "notes": ["The band edges are the crystal's own, and leave out the face's states in the gap.", "The cut breaks 2.7 Sb–O (2.02 Å) and 2.7 Sb–S (2.54 Å) bonds per nm², besides 5.5 Sb–S (3.09 to 3.26 Å) contacts, for the two new faces together.", "The slab is bare and stoichiometric. A learned potential (PET-OMat) chose its cut and starting positions, from which r²SCAN relaxed it, with its middle held. A reconstruction may have been missed.", "The values leave out spin–orbit coupling.", "The remaining notes are on the crystal's structure and ground state.", "The gap in r²SCAN is typically 20 to 30% too narrow, by our tests."], "caution": "Some of these results are doubtful; see the notes after them.", "structure": {"cell": {"a": 25.599, "b": 5.721, "c": 17.142, "beta": 117.58}, "sites": [["Ca", "4e", 0, 0.0513, 0.25], ["Sb", "8f", 0.0484, 0.4932, 0.9096], ["Sb", "8f", 0.0601, 0.056, 0.0836], ["Sb", "8f", 0.097, 0.3885, 0.7501], ["Sb", "8f", 0.1638, 0.1131, 0.4503], ["Sb", "8f", 0.2261, 0.4095, 0.1324], ["O", "8f", 0.0242, 0.1698, 0.4815], ["O", "8f", 0.0298, 0.3844, 0.1796], ["O", "8f", 0.0438, 0.1439, 0.6637], ["O", "8f", 0.0615, 0.2808, 0.8251], ["O", "8f", 0.0824, 0.2451, 0.3717], ["S", "8f", 0.1723, 0.0722, 0.3119], ["S", "8f", 0.1751, 0.2533, 0.6417], ["S", "8f", 0.2043, 0.4836, 0.9742]], "relaxed_in": "r²SCAN", "starting_structure": "a measured one from the Crystallography Open Database", "slab": {"atoms": 108, "thickness_A": 30.4, "surface_cell": {"a": 5.72, "b": 13.12, "gamma": 102.6}}}, "values": {"surface_energy_J_per_m2": 0.42, "ionisation_energy_eV": 5.88, "electron_affinity_eV": 3.85, "ionisation_energy_hse06_eV": 6.18, "electron_affinity_hse06_eV": 3.67, "gap_at_face_eV": 1.93, "empty_surface_states_below_conduction_bottom_eV": 0.1, "tensile_surface_stress_averaged_over_directions_N_per_m": -0.2, "outer_atoms_move_out_from_slab_middle_A": {"O": 0.03}}, "ground_state": {"method": "r²SCAN", "program": "dft", "energy_above_hull_meV_per_atom": 0, "magnetic_order": "none"}, "notes_on_the_results": {"notes": ["Relaxing forms new Sb–O bonds of 2.04 Å in place of severed ones.", "It moves S atoms by up to 1.4 Å, so the values are of a face that has rearranged, and may no longer end as it was cut.", "The surface energy isn't converged with thickness: a thinner slab gives 0.49 J/m²."]}, "run_times": {"this_property": ["The learned potential PET-OMat, first guess at the structure, which DFT may not use (54 atoms): 17 s on 4 vCPUs (AMD EPYC).", "The learned potential PET-OMat, screening and relaxations of candidate slabs, 4 runs: from 2.8 min (at most 128 atoms, 1 face) to 15 min (at most 128 atoms, 10 faces) on 16 vCPUs, summing to 29 min.", "r²SCAN single point, 13 runs: from 12 s (54 atoms, 3 k-points, cell with vacuum) to 86 s (162 atoms, 4 k-points, cell with vacuum) on 16 vCPUs (AMD EPYC), summing to 9.2 min.", "r²SCAN relaxation in a fixed cell, 6 runs (cell with vacuum): from 43 s (54 atoms, 6 k-points, 11 steps) to 2.1 min (108 atoms, 6 k-points, 9 steps) on 16 vCPUs (AMD EPYC), summing to 8.8 min.", "r²SCAN single point with band energies, 4 runs: from 17 s (54 atoms, 12 k-points, bands at 1 k-point) to 4.5 min (108 atoms, 8 k-points, bands at 18 k-points, cell with vacuum) on 16 vCPUs (AMD EPYC), summing to 12 min.", "HSE06 single point with band energies (54 atoms, 5 k-points, bands at 4 k-points): 63 s on 32 vCPUs (AMD EPYC).", "HSE06 single point, 3 runs (3 k-points, cell with vacuum): from 63 s (54 atoms) to 7.1 min (108 atoms) on 16 vCPUs (AMD EPYC), summing to 11 min.", "Together these used 19 vCPU-hours.", "These runs were for 3 cuts of its faces together."]}}